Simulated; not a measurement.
{"material": "monolayer PdS₂ on TiN(100)", "family": "contacts to monolayer semiconductors", "design": {"channel": "PdS2", "contact": "TiN", "face": null}, "system": "monolayer PdS₂ on TiN(100)", "channel": "PdS₂", "contact": "TiN", "contact_structure": "rock salt", "contact_face": "(100)", "method": "One unstrained sheet on a slab of the contact, relaxed in r²SCAN+rVV10 by our DFT code, with 0.1 eV of Gaussian smearing, from a structure that the learned potential PET-MAD had chosen and relaxed. The free sheet's HSE06 band edges, with spin–orbit shifts from r²SCAN in VASP, are placed by the electrostatic potential at the sheet's innermost atoms. The values are the cells' weighted mean.", "check_against_measurements": {"summary": "Against published spectra of 18 monolayers on clean conductors (such as those of Bruix et al.), hole barriers were 0.20 eV off (root mean square, and 0.64 at worst), and the change from one channel to another 0.13 eV off, while three monolayer transistors' electron barriers (Xing et al. and Liu et al.) were 0.16 to 0.63 eV under the calculated ones. The change from one contact to another is much less sure: in those spectra it was 0.23 eV off, no better than predicting no change (0.20), and in devices, mostly of thicker flakes that were calculated as one sheet, it was 0.34 eV off against 0.42, a gain that rests on one laboratory's series, with only 5 of 14 large calculated changes measured at half their size or more. One more measured contact gave no result, as its relaxation didn't settle. A later comparison, with one spectrum each of MoSSe, WSSe, PtTe₂, phosphorene, arsenene and PbI₂ (such as that of Sakano et al.), was worse: their hole barriers were 0.38 eV off (0.73 for phosphorene), and a change of channel 0.41 eV, against 0.73 for predicting none. Beyond those, only the dichalcogenides of Mo and W, PtSe₂, InSe and GaSe were compared. The other properties, the metallic compounds and most of the other contacts weren't.", "properties": {"electron barrier": {"bar": "missed, with an error of 0.23 eV in a change of contact in spectra, against 0.20 for predicting no change, though it met the bar in devices and, over all the spectra, for a change of channel", "least_change_taken_as_resolved": "0.45 eV"}, "hole barrier": {"bar": "missed, with an error of 0.23 eV in a change of contact in spectra, against 0.20 for predicting no change, though it met the bar in devices and, over all the spectra, for a change of channel", "least_change_taken_as_resolved": "0.45 eV"}}, "failed": {"a barrier's change between two contacts, against spectra": "an error in a change of 0.23 eV, against a bar of 0.40 and 0.20 for predicting no change, though it beat that against devices"}}, "limits": "This is an ideal, clean and static contact to an undoped sheet, unlike a metal that is evaporated straight onto one. The free sheet's edges are moved rigidly, which leaves out the contact's screening of the gap and the mixing of their states. Barriers read from transistors can be far lower. Only pure Fe, Co and Ni have spin, and no charge density wave is looked for, though a contact's free top layer can relax into one. The sheet can shift one thin slab's work function by up to about 0.3 eV.", "caution": "Some of these results are doubtful; see the notes after them.", "definitions": "The electron barrier is the sheet's conduction edge less the Fermi level, and the hole barrier the Fermi level less its valence edge. The spacing is between the two facing planes of atoms. The work of separation parts the two without letting either relax.", "free_sheet": {"structure": "pentagonal", "lattice_A": [5.407, 5.526], "ionisation_energy_eV": 6.224, "electron_affinity_eV": 3.987}, "values": {"electron_barrier_eV": 0.584, "hole_barrier_eV": 1.653, "work_function_of_slab_underside_eV": 2.873, "vacuum_level_change_on_adding_sheet_eV": 1.523, "rigid_work_of_separation_J_per_m2": 1.117, "spacing_between_outer_planes_A": 2.66}, "cells": [{"contact_thickness": "5 planes", "contact_strains": [0.0261, 0.004], "area_A2": 119.52, "weight": 0.5, "values": {"electron_barrier_eV": 0.59, "hole_barrier_eV": 1.647, "work_function_of_slab_underside_eV": 2.873, "vacuum_level_change_on_adding_sheet_eV": 1.529, "rigid_work_of_separation_J_per_m2": 1.15, "spacing_between_outer_planes_A": 2.678}, "largest_force_eV_per_A": 0.024, "structure_from_learned_potential": {"cell_A": [[10.814, 0.0, 0.0], [0.0, 11.052, 0.0], [0.0, 0.0, 26.769]], "symbols": ["S", "S", "Pd", "Pd", "S", "S", "S", "S", "Pd", "Pd", "S", "S", "S", "S", "Pd", "Pd", "S", "S", "S", "S", "Pd", "Pd", "S", "S", "Ti", "Ti", "Ti", "Ti", "Ti", "Ti", "Ti", "Ti", "Ti", "Ti", "Ti", "Ti", "Ti", "N", "N", "N", "N", "N", "N", "N", "N", "N", "N", "N", "N", "N", "Ti", "Ti", "Ti", "Ti", "Ti", "Ti", "Ti", "Ti", "Ti", "Ti", "Ti", "Ti", "Ti", "N", "N", "N", "N", "N", "N", "N", "N", "N", "N", "N", "N", "N", "Ti", "Ti", "Ti", "Ti", "Ti", "Ti", "Ti", "Ti", "Ti", "Ti", "Ti", "Ti", "Ti", "N", "N", "N", "N", "N", "N", "N", "N", "N", "N", "N", "N", "N", "Ti", "Ti", "Ti", "Ti", "Ti", "Ti", "Ti", "Ti", "Ti", "Ti", "Ti", "Ti", "Ti", "N", "N", "N", "N", "N", "N", "N", "N", "N", "N", "N", "N", "N", "Ti", "Ti", "Ti", "Ti", "Ti", "Ti", "Ti", "Ti", "Ti", "Ti", "Ti", "Ti", "Ti", "N", "N", "N", "N", "N", "N", "N", "N", "N", "N", "N", "N", "N"], "positions_A": [[8.354, 0.549, 19.661], [9.971, 3.383, 19.765], [10.475, 1.228, 19.03], [13.152, 4.006, 18.616], [10.86, 4.548, 18.286], [12.468, 1.913, 18.094], [8.251, 6.128, 19.769], [10.007, 8.9, 19.646], [10.4, 6.723, 18.996], [13.163, 9.484, 18.324], [10.956, 10.179, 18.259], [12.354, 7.32, 17.99], [13.823, 0.556, 18.958], [15.283, 3.316, 19.295], [15.974, 1.218, 18.52], [18.638, 3.937, 19.087], [16.581, 4.432, 18.124], [18.246, 1.815, 18.28], [13.783, 6.17, 19.008], [15.356, 8.855, 18.79], [15.962, 6.685, 18.348], [18.713, 9.444, 18.884], [16.77, 10.172, 17.965], [18.237, 7.211, 18.197], [0.859, 6.81, 15.433], [2.497, 9.37, 15.391], [-0.035, -0.03, 15.404], [1.673, 2.497, 15.451], [3.323, 5.083, 15.374], [4.985, 7.637, 15.383], [6.63, 10.176, 15.435], [4.17, 0.862, 15.383], [5.822, 3.448, 15.433], [7.516, 5.988, 15.404], [9.149, 8.503, 15.373], [8.298, 1.703, 15.43], [10.006, 4.247, 15.427], [7.066, 8.091, 15.452], [8.726, 10.62, 15.497], [6.224, 1.285, 15.455], [7.915, 3.841, 15.504], [9.578, 6.386, 15.492], [0.411, 8.912, 15.444], [2.081, 0.396, 15.453], [10.388, 2.115, 15.502], [1.27, 4.678, 15.475], [2.951, 7.222, 15.432], [4.541, 9.774, 15.43], [3.75, 2.973, 15.494], [5.409, 5.552, 15.429], [9.566, 6.376, 13.37], [0.416, 8.927, 13.37], [8.734, 10.627, 13.37], [10.398, 2.125, 13.37], [1.248, 4.676, 13.37], [2.912, 7.226, 13.37], [4.575, 9.777, 13.37], [2.08, 0.425, 13.37], [3.743, 2.976, 13.37], [5.407, 5.526, 13.37], [7.071, 8.077, 13.37], [6.239, 1.275, 13.37], [7.902, 3.826, 13.37], [4.991, 7.652, 13.383], [6.655, 10.202, 13.383], [4.159, 0.85, 13.383], [5.823, 3.401, 13.383], [7.487, 5.951, 13.383], [9.15, 8.502, 13.383], [0.0, 0.0, 13.383], [8.318, 1.7, 13.383], [9.982, 4.251, 13.383], [0.832, 6.801, 13.383], [2.496, 9.352, 13.383], [1.664, 2.55, 13.383], [3.327, 5.101, 13.383], [7.487, 5.951, 11.258], [9.15, 8.502, 11.258], [6.655, 10.202, 11.258], [8.318, 1.7, 11.258], [9.982, 4.251, 11.258], [0.832, 6.801, 11.258], [2.496, 9.352, 11.258], [10.814, 11.052, 11.258], [1.664, 2.55, 11.258], [3.327, 5.101, 11.258], [4.991, 7.652, 11.258], [4.159, 0.85, 11.258], [5.823, 3.401, 11.258], [2.912, 7.226, 11.259], [4.575, 9.777, 11.259], [2.08, 0.425, 11.259], [3.743, 2.976, 11.259], [5.407, 5.526, 11.259], [7.071, 8.077, 11.259], [8.734, 10.627, 11.259], [6.239, 1.275, 11.259], [7.902, 3.826, 11.259], [9.566, 6.376, 11.259], [0.416, 8.927, 11.259], [10.398, 2.125, 11.259], [1.248, 4.676, 11.259], [5.407, 5.526, 9.16], [7.071, 8.077, 9.16], [4.575, 9.777, 9.16], [6.239, 1.275, 9.16], [7.902, 3.826, 9.16], [9.566, 6.376, 9.16], [0.416, 8.927, 9.16], [8.734, 10.627, 9.16], [10.398, 2.125, 9.16], [1.248, 4.676, 9.16], [2.912, 7.226, 9.16], [2.08, 0.425, 9.16], [3.743, 2.976, 9.16], [0.832, 6.801, 9.146], [2.496, 9.352, 9.146], [0.0, 0.0, 9.146], [1.664, 2.55, 9.146], [3.327, 5.101, 9.146], [4.991, 7.652, 9.146], [6.655, 10.202, 9.146], [4.159, 0.85, 9.146], [5.823, 3.401, 9.146], [7.487, 5.951, 9.146], [9.15, 8.502, 9.146], [8.318, 1.7, 9.146], [9.982, 4.251, 9.146], [3.327, 5.101, 7.169], [4.991, 7.652, 7.169], [2.496, 9.352, 7.169], [4.159, 0.85, 7.169], [5.823, 3.401, 7.169], [7.487, 5.951, 7.169], [9.15, 8.502, 7.169], [6.655, 10.202, 7.169], [8.318, 1.7, 7.169], [9.982, 4.251, 7.169], [0.832, 6.801, 7.169], [0.0, 11.052, 7.169], [1.664, 2.55, 7.169], [9.566, 6.376, 7.0], [0.416, 8.927, 7.0], [8.734, 10.627, 7.0], [10.398, 2.125, 7.0], [1.248, 4.676, 7.0], [2.912, 7.226, 7.0], [4.575, 9.777, 7.0], [2.08, 0.425, 7.0], [3.743, 2.976, 7.0], [5.407, 5.526, 7.0], [7.071, 8.077, 7.0], [6.239, 1.275, 7.0], [7.902, 3.826, 7.0]]}, "structure_after_dft": {"cell_A": [[10.814, 0.0, 0.0], [0.0, 11.052, 0.0], [0.0, 0.0, 26.769]], "symbols": ["S", "S", "Pd", "Pd", "S", "S", "S", "S", "Pd", "Pd", "S", "S", "S", "S", "Pd", "Pd", "S", "S", "S", "S", "Pd", "Pd", "S", "S", "Ti", "Ti", "Ti", "Ti", "Ti", "Ti", "Ti", "Ti", "Ti", "Ti", "Ti", "Ti", "Ti", "N", "N", "N", "N", "N", "N", "N", "N", "N", "N", "N", "N", "N", "Ti", "Ti", "Ti", "Ti", "Ti", "Ti", "Ti", "Ti", "Ti", "Ti", "Ti", "Ti", "Ti", "N", "N", "N", "N", "N", "N", "N", "N", "N", "N", "N", "N", "N", "Ti", "Ti", "Ti", "Ti", "Ti", "Ti", "Ti", "Ti", "Ti", "Ti", "Ti", "Ti", "Ti", "N", "N", "N", "N", "N", "N", "N", "N", "N", "N", "N", "N", "N", "Ti", "Ti", "Ti", "Ti", "Ti", "Ti", "Ti", "Ti", "Ti", "Ti", "Ti", "Ti", "Ti", "N", "N", "N", "N", "N", "N", "N", "N", "N", "N", "N", "N", "N", "Ti", "Ti", "Ti", "Ti", "Ti", "Ti", "Ti", "Ti", "Ti", "Ti", "Ti", "Ti", "Ti", "N", "N", "N", "N", "N", "N", "N", "N", "N", "N", "N", "N", "N"], "positions_A": [[8.238, 0.294, 19.75], [9.922, 3.1, 19.738], [10.382, 0.913, 19.09], [13.05, 3.664, 18.49], [10.76, 4.266, 18.218], [12.374, 1.548, 18.111], [8.159, 5.794, 19.75], [9.904, 8.55, 19.864], [10.313, 6.412, 19.044], [13.074, 9.175, 18.288], [10.816, 9.805, 18.457], [12.219, 7.04, 17.944], [13.757, 0.219, 18.905], [15.211, 3.009, 19.197], [15.878, 0.925, 18.484], [18.585, 3.621, 19.034], [16.542, 4.103, 18.061], [18.221, 1.493, 18.248], [13.707, 5.824, 18.76], [15.276, 8.485, 17.99], [15.93, 6.328, 18.264], [18.648, 9.134, 18.971], [16.821, 9.954, 17.871], [18.207, 6.92, 18.175], [0.847, 6.803, 15.449], [2.48, 9.387, 15.42], [-0.027, -0.005, 15.409], [1.684, 2.496, 15.459], [3.319, 5.068, 15.415], [4.942, 7.634, 15.461], [6.656, 10.17, 15.444], [4.182, 0.871, 15.411], [5.818, 3.447, 15.461], [7.52, 6.01, 15.452], [9.167, 8.522, 15.408], [8.289, 1.675, 15.459], [9.998, 4.22, 15.463], [7.072, 8.081, 15.474], [8.733, 10.616, 15.515], [6.226, 1.28, 15.469], [7.914, 3.831, 15.517], [9.574, 6.383, 15.506], [0.42, 8.924, 15.466], [2.092, 0.391, 15.457], [10.394, 2.107, 15.511], [1.261, 4.67, 15.482], [2.929, 7.218, 15.435], [4.546, 9.809, 15.387], [3.748, 2.97, 15.514], [5.403, 5.544, 15.45], [9.566, 6.376, 13.396], [0.416, 8.927, 13.396], [8.734, 10.627, 13.396], [10.398, 2.125, 13.396], [1.248, 4.676, 13.396], [2.912, 7.226, 13.396], [4.575, 9.777, 13.396], [2.08, 0.425, 13.396], [3.743, 2.976, 13.396], [5.407, 5.526, 13.396], [7.071, 8.077, 13.396], [6.239, 1.275, 13.396], [7.902, 3.826, 13.396], [4.991, 7.652, 13.401], [6.655, 10.202, 13.401], [4.159, 0.85, 13.401], [5.823, 3.401, 13.401], [7.487, 5.951, 13.401], [9.15, 8.502, 13.401], [0.0, 0.0, 13.401], [8.318, 1.7, 13.401], [9.982, 4.251, 13.401], [0.832, 6.801, 13.401], [2.496, 9.352, 13.401], [1.664, 2.55, 13.401], [3.327, 5.101, 13.401], [7.487, 5.951, 11.28], [9.15, 8.502, 11.28], [6.655, 10.202, 11.28], [8.318, 1.7, 11.28], [9.982, 4.251, 11.28], [0.832, 6.801, 11.28], [2.496, 9.352, 11.28], [10.814, 11.052, 11.28], [1.664, 2.55, 11.28], [3.327, 5.101, 11.28], [4.991, 7.652, 11.28], [4.159, 0.85, 11.28], [5.823, 3.401, 11.28], [2.912, 7.226, 11.289], [4.575, 9.777, 11.289], [2.08, 0.425, 11.289], [3.743, 2.976, 11.289], [5.407, 5.526, 11.289], [7.071, 8.077, 11.289], [8.734, 10.627, 11.289], [6.239, 1.275, 11.289], [7.902, 3.826, 11.289], [9.566, 6.376, 11.289], [0.416, 8.927, 11.289], [10.398, 2.125, 11.289], [1.248, 4.676, 11.289], [5.407, 5.526, 9.19], [7.071, 8.077, 9.19], [4.575, 9.777, 9.19], [6.239, 1.275, 9.19], [7.902, 3.826, 9.19], [9.566, 6.376, 9.19], [0.416, 8.927, 9.19], [8.734, 10.627, 9.19], [10.398, 2.125, 9.19], [1.248, 4.676, 9.19], [2.912, 7.226, 9.19], [2.08, 0.425, 9.19], [3.743, 2.976, 9.19], [0.832, 6.801, 9.177], [2.496, 9.352, 9.177], [0.0, 0.0, 9.177], [1.664, 2.55, 9.177], [3.327, 5.101, 9.177], [4.991, 7.652, 9.177], [6.655, 10.202, 9.177], [4.159, 0.85, 9.177], [5.823, 3.401, 9.177], [7.487, 5.951, 9.177], [9.15, 8.502, 9.177], [8.318, 1.7, 9.177], [9.982, 4.251, 9.177], [3.327, 5.101, 7.195], [4.991, 7.652, 7.195], [2.496, 9.352, 7.195], [4.159, 0.85, 7.195], [5.823, 3.401, 7.195], [7.487, 5.951, 7.195], [9.15, 8.502, 7.195], [6.655, 10.202, 7.195], [8.318, 1.7, 7.195], [9.982, 4.251, 7.195], [0.832, 6.801, 7.195], [0.0, 11.052, 7.195], [1.664, 2.55, 7.195], [9.566, 6.376, 7.038], [0.416, 8.927, 7.038], [8.734, 10.627, 7.038], [10.398, 2.125, 7.038], [1.248, 4.676, 7.038], [2.912, 7.226, 7.038], [4.575, 9.777, 7.038], [2.08, 0.425, 7.038], [3.743, 2.976, 7.038], [5.407, 5.526, 7.038], [7.071, 8.077, 7.038], [6.239, 1.275, 7.038], [7.902, 3.826, 7.038]]}}, {"contact_thickness": "6 planes", "contact_strains": [0.0261, 0.004], "area_A2": 119.52, "weight": 0.5, "values": {"electron_barrier_eV": 0.579, "hole_barrier_eV": 1.658, "work_function_of_slab_underside_eV": 2.874, "vacuum_level_change_on_adding_sheet_eV": 1.517, "rigid_work_of_separation_J_per_m2": 1.084, "spacing_between_outer_planes_A": 2.642}, "largest_force_eV_per_A": 0.033, "structure_from_learned_potential": {"cell_A": [[10.814, 0.0, 0.0], [0.0, 11.052, 0.0], [0.0, 0.0, 28.894]], "symbols": ["S", "S", "Pd", "Pd", "S", "S", "S", "S", "Pd", "Pd", "S", "S", "S", "S", "Pd", "Pd", "S", "S", "S", "S", "Pd", "Pd", "S", "S", "Ti", "Ti", "Ti", "Ti", "Ti", "Ti", "Ti", "Ti", "Ti", "Ti", "Ti", "Ti", "Ti", "N", "N", "N", "N", "N", "N", "N", "N", "N", "N", "N", "N", "N", "Ti", "Ti", "Ti", "Ti", "Ti", "Ti", "Ti", "Ti", "Ti", "Ti", "Ti", "Ti", "Ti", "N", "N", "N", "N", "N", "N", "N", "N", "N", "N", "N", "N", "N", "Ti", "Ti", "Ti", "Ti", "Ti", "Ti", "Ti", "Ti", "Ti", "Ti", "Ti", "Ti", "Ti", "N", "N", "N", "N", "N", "N", "N", "N", "N", "N", "N", "N", "N", "Ti", "Ti", "Ti", "Ti", "Ti", "Ti", "Ti", "Ti", "Ti", "Ti", "Ti", "Ti", "Ti", "N", "N", "N", "N", "N", "N", "N", "N", "N", "N", "N", "N", "N", "Ti", "Ti", "Ti", "Ti", "Ti", "Ti", "Ti", "Ti", "Ti", "Ti", "Ti", "Ti", "Ti", "N", "N", "N", "N", "N", "N", "N", "N", "N", "N", "N", "N", "N", "Ti", "Ti", "Ti", "Ti", "Ti", "Ti", "Ti", "Ti", "Ti", "Ti", "Ti", "Ti", "Ti", "N", "N", "N", "N", "N", "N", "N", "N", "N", "N", "N", "N", "N"], "positions_A": [[6.59, 3.577, 21.894], [8.342, 6.349, 21.774], [8.74, 4.172, 21.126], [11.498, 6.932, 20.443], [9.29, 7.624, 20.382], [10.691, 4.766, 20.112], [6.69, 9.05, 21.782], [8.309, 11.882, 21.891], [8.812, 9.728, 21.152], [11.489, 12.506, 20.741], [9.199, 13.05, 20.414], [10.804, 10.414, 20.215], [12.122, 3.618, 21.129], [13.692, 6.302, 20.904], [14.302, 4.132, 20.468], [17.048, 6.893, 21.009], [15.108, 7.621, 20.083], [16.577, 4.659, 20.322], [12.16, 9.055, 21.075], [13.621, 11.816, 21.417], [14.311, 9.718, 20.638], [16.977, 12.437, 21.211], [14.92, 12.931, 20.246], [16.583, 10.316, 20.4], [0.834, 6.819, 17.505], [2.507, 9.364, 17.498], [0.009, -0.052, 17.563], [1.66, 2.533, 17.488], [3.321, 5.086, 17.498], [4.966, 7.626, 17.548], [6.635, 10.204, 17.543], [4.158, 0.897, 17.546], [5.852, 3.438, 17.518], [7.486, 5.953, 17.487], [9.117, 8.473, 17.516], [8.341, 1.697, 17.539], [10.01, 4.259, 17.545], [7.063, 8.07, 17.614], [8.726, 10.618, 17.618], [6.251, 1.291, 17.62], [7.914, 3.836, 17.609], [9.562, 6.361, 17.562], [0.418, 8.898, 17.57], [2.085, 0.423, 17.611], [10.42, 2.128, 17.592], [1.286, 4.672, 17.55], [2.877, 7.224, 17.548], [4.561, 9.787, 17.574], [3.744, 3.001, 17.548], [5.403, 5.54, 17.571], [9.566, 6.376, 15.482], [0.416, 8.927, 15.482], [8.734, 10.627, 15.482], [10.398, 2.125, 15.482], [1.248, 4.676, 15.482], [2.912, 7.226, 15.482], [4.575, 9.777, 15.482], [2.08, 0.425, 15.482], [3.743, 2.976, 15.482], [5.407, 5.526, 15.482], [7.071, 8.077, 15.482], [6.239, 1.275, 15.482], [7.902, 3.826, 15.482], [4.991, 7.652, 15.503], [6.655, 10.202, 15.503], [4.159, 0.85, 15.503], [5.823, 3.401, 15.503], [7.487, 5.951, 15.503], [9.15, 8.502, 15.503], [0.0, 0.0, 15.503], [8.318, 1.7, 15.503], [9.982, 4.251, 15.503], [0.832, 6.801, 15.503], [2.496, 9.352, 15.503], [1.664, 2.55, 15.503], [3.327, 5.101, 15.503], [7.487, 5.951, 13.4], [9.15, 8.502, 13.4], [6.655, 10.202, 13.4], [8.318, 1.7, 13.4], [9.982, 4.251, 13.4], [0.832, 6.801, 13.4], [2.496, 9.352, 13.4], [10.814, 11.052, 13.4], [1.664, 2.55, 13.4], [3.327, 5.101, 13.4], [4.991, 7.652, 13.4], [4.159, 0.85, 13.4], [5.823, 3.401, 13.4], [2.912, 7.226, 13.354], [4.575, 9.777, 13.354], [2.08, 0.425, 13.354], [3.743, 2.976, 13.354], [5.407, 5.526, 13.354], [7.071, 8.077, 13.354], [8.734, 10.627, 13.354], [6.239, 1.275, 13.354], [7.902, 3.826, 13.354], [9.566, 6.376, 13.354], [0.416, 8.927, 13.354], [10.398, 2.125, 13.354], [1.248, 4.676, 13.354], [5.407, 5.526, 11.239], [7.071, 8.077, 11.239], [4.575, 9.777, 11.239], [6.239, 1.275, 11.239], [7.902, 3.826, 11.239], [9.566, 6.376, 11.239], [0.416, 8.927, 11.239], [8.734, 10.627, 11.239], [10.398, 2.125, 11.239], [1.248, 4.676, 11.239], [2.912, 7.226, 11.239], [2.08, 0.425, 11.239], [3.743, 2.976, 11.239], [0.832, 6.801, 11.279], [2.496, 9.352, 11.279], [0.0, 0.0, 11.279], [1.664, 2.55, 11.279], [3.327, 5.101, 11.279], [4.991, 7.652, 11.279], [6.655, 10.202, 11.279], [4.159, 0.85, 11.279], [5.823, 3.401, 11.279], [7.487, 5.951, 11.279], [9.15, 8.502, 11.279], [8.318, 1.7, 11.279], [9.982, 4.251, 11.279], [3.327, 5.101, 9.161], [4.991, 7.652, 9.161], [2.496, 9.352, 9.161], [4.159, 0.85, 9.161], [5.823, 3.401, 9.161], [7.487, 5.951, 9.161], [9.15, 8.502, 9.161], [6.655, 10.202, 9.161], [8.318, 1.7, 9.161], [9.982, 4.251, 9.161], [0.832, 6.801, 9.161], [0.0, 11.052, 9.161], [1.664, 2.55, 9.161], [9.566, 6.376, 9.143], [0.416, 8.927, 9.143], [8.734, 10.627, 9.143], [10.398, 2.125, 9.143], [1.248, 4.676, 9.143], [2.912, 7.226, 9.143], [4.575, 9.777, 9.143], [2.08, 0.425, 9.143], [3.743, 2.976, 9.143], [5.407, 5.526, 9.143], [7.071, 8.077, 9.143], [6.239, 1.275, 9.143], [7.902, 3.826, 9.143], [1.248, 4.676, 7.17], [2.912, 7.226, 7.17], [0.416, 8.927, 7.17], [2.08, 0.425, 7.17], [3.743, 2.976, 7.17], [5.407, 5.526, 7.17], [7.071, 8.077, 7.17], [4.575, 9.777, 7.17], [6.239, 1.275, 7.17], [7.902, 3.826, 7.17], [9.566, 6.376, 7.17], [8.734, 10.627, 7.17], [10.398, 2.125, 7.17], [7.487, 5.951, 7.0], [9.15, 8.502, 7.0], [6.655, 10.202, 7.0], [8.318, 1.7, 7.0], [9.982, 4.251, 7.0], [0.832, 6.801, 7.0], [2.496, 9.352, 7.0], [0.0, 0.0, 7.0], [1.664, 2.55, 7.0], [3.327, 5.101, 7.0], [4.991, 7.652, 7.0], [4.159, 0.85, 7.0], [5.823, 3.401, 7.0]]}, "structure_after_dft": {"cell_A": [[10.814, 0.0, 0.0], [0.0, 11.052, 0.0], [0.0, 0.0, 28.894]], "symbols": ["S", "S", "Pd", "Pd", "S", "S", "S", "S", "Pd", "Pd", "S", "S", "S", "S", "Pd", "Pd", "S", "S", "S", "S", "Pd", "Pd", "S", "S", "Ti", "Ti", "Ti", "Ti", "Ti", "Ti", "Ti", "Ti", "Ti", "Ti", "Ti", "Ti", "Ti", "N", "N", "N", "N", "N", "N", "N", "N", "N", "N", "N", "N", "N", "Ti", "Ti", "Ti", "Ti", "Ti", "Ti", "Ti", "Ti", "Ti", "Ti", "Ti", "Ti", "Ti", "N", "N", "N", "N", "N", "N", "N", "N", "N", "N", "N", "N", "N", "Ti", "Ti", "Ti", "Ti", "Ti", "Ti", "Ti", "Ti", "Ti", "Ti", "Ti", "Ti", "Ti", "N", "N", "N", "N", "N", "N", "N", "N", "N", "N", "N", "N", "N", "Ti", "Ti", "Ti", "Ti", "Ti", "Ti", "Ti", "Ti", "Ti", "Ti", "Ti", "Ti", "Ti", "N", "N", "N", "N", "N", "N", "N", "N", "N", "N", "N", "N", "N", "Ti", "Ti", "Ti", "Ti", "Ti", "Ti", "Ti", "Ti", "Ti", "Ti", "Ti", "Ti", "Ti", "N", "N", "N", "N", "N", "N", "N", "N", "N", "N", "N", "N", "N", "Ti", "Ti", "Ti", "Ti", "Ti", "Ti", "Ti", "Ti", "Ti", "Ti", "Ti", "Ti", "Ti", "N", "N", "N", "N", "N", "N", "N", "N", "N", "N", "N", "N", "N"], "positions_A": [[6.57, 3.523, 21.779], [8.365, 6.29, 21.733], [8.737, 4.117, 21.028], [11.495, 6.885, 20.331], [9.268, 7.581, 20.346], [10.678, 4.72, 20.002], [6.677, 9.037, 21.717], [8.336, 11.862, 21.816], [8.821, 9.702, 21.101], [11.498, 12.457, 20.604], [9.183, 12.991, 20.281], [10.801, 10.37, 20.12], [12.134, 3.556, 20.913], [13.725, 6.238, 20.638], [14.334, 4.071, 20.285], [17.081, 6.852, 20.926], [15.144, 7.595, 19.988], [16.638, 4.594, 20.153], [12.19, 9.016, 20.84], [13.662, 11.794, 21.32], [14.326, 9.707, 20.51], [17.009, 12.392, 21.057], [14.944, 12.862, 20.109], [16.668, 10.259, 20.242], [0.841, 6.836, 17.48], [2.511, 9.373, 17.475], [0.008, -0.056, 17.52], [1.65, 2.525, 17.463], [3.307, 5.077, 17.472], [4.97, 7.626, 17.503], [6.638, 10.195, 17.518], [4.153, 0.905, 17.512], [5.86, 3.442, 17.493], [7.485, 5.956, 17.461], [9.12, 8.467, 17.484], [8.342, 1.698, 17.513], [10.005, 4.274, 17.504], [7.063, 8.066, 17.567], [8.726, 10.613, 17.566], [6.25, 1.291, 17.568], [7.916, 3.835, 17.559], [9.566, 6.365, 17.517], [0.419, 8.899, 17.522], [2.087, 0.424, 17.567], [10.414, 2.129, 17.541], [1.284, 4.668, 17.498], [2.882, 7.226, 17.494], [4.563, 9.78, 17.519], [3.741, 2.996, 17.496], [5.396, 5.54, 17.525], [9.566, 6.376, 15.447], [0.416, 8.927, 15.447], [8.734, 10.627, 15.447], [10.398, 2.125, 15.447], [1.248, 4.676, 15.447], [2.912, 7.226, 15.447], [4.575, 9.777, 15.447], [2.08, 0.425, 15.447], [3.743, 2.976, 15.447], [5.407, 5.526, 15.447], [7.071, 8.077, 15.447], [6.239, 1.275, 15.447], [7.902, 3.826, 15.447], [4.991, 7.652, 15.479], [6.655, 10.202, 15.479], [4.159, 0.85, 15.479], [5.823, 3.401, 15.479], [7.487, 5.951, 15.479], [9.15, 8.502, 15.479], [0.0, 0.0, 15.479], [8.318, 1.7, 15.479], [9.982, 4.251, 15.479], [0.832, 6.801, 15.479], [2.496, 9.352, 15.479], [1.664, 2.55, 15.479], [3.327, 5.101, 15.479], [7.487, 5.951, 13.374], [9.15, 8.502, 13.374], [6.655, 10.202, 13.374], [8.318, 1.7, 13.374], [9.982, 4.251, 13.374], [0.832, 6.801, 13.374], [2.496, 9.352, 13.374], [10.814, 11.052, 13.374], [1.664, 2.55, 13.374], [3.327, 5.101, 13.374], [4.991, 7.652, 13.374], [4.159, 0.85, 13.374], [5.823, 3.401, 13.374], [2.912, 7.226, 13.333], [4.575, 9.777, 13.333], [2.08, 0.425, 13.333], [3.743, 2.976, 13.333], [5.407, 5.526, 13.333], [7.071, 8.077, 13.333], [8.734, 10.627, 13.333], [6.239, 1.275, 13.333], [7.902, 3.826, 13.333], [9.566, 6.376, 13.333], [0.416, 8.927, 13.333], [10.398, 2.125, 13.333], [1.248, 4.676, 13.333], [5.407, 5.526, 11.231], [7.071, 8.077, 11.231], [4.575, 9.777, 11.231], [6.239, 1.275, 11.231], [7.902, 3.826, 11.231], [9.566, 6.376, 11.231], [0.416, 8.927, 11.231], [8.734, 10.627, 11.231], [10.398, 2.125, 11.231], [1.248, 4.676, 11.231], [2.912, 7.226, 11.231], [2.08, 0.425, 11.231], [3.743, 2.976, 11.231], [0.832, 6.801, 11.274], [2.496, 9.352, 11.274], [0.0, 0.0, 11.274], [1.664, 2.55, 11.274], [3.327, 5.101, 11.274], [4.991, 7.652, 11.274], [6.655, 10.202, 11.274], [4.159, 0.85, 11.274], [5.823, 3.401, 11.274], [7.487, 5.951, 11.274], [9.15, 8.502, 11.274], [8.318, 1.7, 11.274], [9.982, 4.251, 11.274], [3.327, 5.101, 9.172], [4.991, 7.652, 9.172], [2.496, 9.352, 9.172], [4.159, 0.85, 9.172], [5.823, 3.401, 9.172], [7.487, 5.951, 9.172], [9.15, 8.502, 9.172], [6.655, 10.202, 9.172], [8.318, 1.7, 9.172], [9.982, 4.251, 9.172], [0.832, 6.801, 9.172], [0.0, 11.052, 9.172], [1.664, 2.55, 9.172], [9.566, 6.376, 9.136], [0.416, 8.927, 9.136], [8.734, 10.627, 9.136], [10.398, 2.125, 9.136], [1.248, 4.676, 9.136], [2.912, 7.226, 9.136], [4.575, 9.777, 9.136], [2.08, 0.425, 9.136], [3.743, 2.976, 9.136], [5.407, 5.526, 9.136], [7.071, 8.077, 9.136], [6.239, 1.275, 9.136], [7.902, 3.826, 9.136], [1.248, 4.676, 7.17], [2.912, 7.226, 7.17], [0.416, 8.927, 7.17], [2.08, 0.425, 7.17], [3.743, 2.976, 7.17], [5.407, 5.526, 7.17], [7.071, 8.077, 7.17], [4.575, 9.777, 7.17], [6.239, 1.275, 7.17], [7.902, 3.826, 7.17], [9.566, 6.376, 7.17], [8.734, 10.627, 7.17], [10.398, 2.125, 7.17], [7.487, 5.951, 7.011], [9.15, 8.502, 7.011], [6.655, 10.202, 7.011], [8.318, 1.7, 7.011], [9.982, 4.251, 7.011], [0.832, 6.801, 7.011], [2.496, 9.352, 7.011], [0.0, 0.0, 7.011], [1.664, 2.55, 7.011], [3.327, 5.101, 7.011], [4.991, 7.652, 7.011], [4.159, 0.85, 7.011], [5.823, 3.401, 7.011]]}}], "notes_on_the_results": {"notes": ["in the first cell, the atoms of the sheet's lowest plane lie from 2.41 to 3.00 Å over the contact's top plane, and the barriers are means over places that differ by up to 0.27 eV", "the sheet is chemically bound, by over 1 J/m², so mixed states may lie in its gap, and the barriers only say where the free sheet's edges would lie"]}, "run_times": ["starting structure from the learned potential PET-MAD, 2 runs (154 to 180 atoms): 101 to 110 s each on 16 vCPUs (AMD EPYC).", "r²SCAN+rVV10 relaxation in our DFT code, 2 runs (154 to 180 atoms): 838 to 2,928 s each on 60 vCPUs (AMD EPYC, Intel Xeon).", "r²SCAN+rVV10 single point in our DFT code, 2 runs (154 to 180 atoms): 196 to 275 s each on 60 vCPUs (AMD EPYC).", "r²SCAN+rVV10 single points on the whole and its two parts in our DFT code, 2 runs (154 to 180 atoms): 214 to 607 s each on 60 vCPUs (AMD EPYC)."]}